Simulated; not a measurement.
{"fragment": "MoOBr2", "formula": "MoOBr2", "face": "tetragonal MoSi₂(110)", "about": "Part of a network of reactions for the thermal atomic layer deposition of MoSi2 on itself. The slab was cut from the crystal at rev-vdW-DF2's lattice (a = 3.215, c = 7.867 Å), and is 6.8 Å thick, with its lowest 50% of atoms held and Mo and Si outermost. In rev-vdW-DF2 its surface energy is 8% above that of the lowest face that was tried, (112), at chemical potentials midway between those of the film's equilibria with its two neighbouring solids. In rev-vdW-DF2's tests of this slab with Cl, CO and an adatom, a finer k-mesh than the energies' moved an energy of adsorption by up to 0.005 eV (0.2%), a wider cell (where the site was the same) by 0.007 eV (0.3%), and more held layers by 0.04 eV (2.1%), where the percentages are of those energies' mean size. The film is taken to be this form of the crystal, though it may grow in another, or be amorphous.", "method": "Plane-wave PAW DFT. rev-vdW-DF2 made the structures and vibrations, from starts that learned potentials proposed, and r²SCAN+rVV10, optB88-vdW and RPBE are single points on those structures. optB88-vdW is close kin to rev-vdW-DF2, so their agreement shows little, and RPBE has no dispersion, so it binds large fragments too weakly. A star marks what is adsorbed. Each fragment is alone in its cell on a clean face, where a film that grows is crowded and rough. Energies are electronic, with no zero-point energy unless they say so. The slab is Mo28Si56, with its lowest 42 atoms held, in a cell of 1.25 nm² by 22.5 Å, with a dipole correction. Its k-mesh is 2×2 shifted for structures and 3×3 for energies, which are extrapolated from a Gaussian smearing of 0.2 eV. Each energy had a search for lower electronic states. rev-vdW-DF2's also tested for a magnet, and the other methods have spin only where it found one. Free molecules and solids were relaxed in rev-vdW-DF2 too, in cells and meshes of their own, and each method has one cutoff for them and the slab. Atoms count as bonded within 1.22 times the sum of their covalent radii plus 0.1 Å, and hollows of different stacking aren't told apart. Wavenumbers are with the slab held still, so by the reduced mass the stretch of a bond to one of its atoms is too low, by up to about half where that atom is much the lighter.", "search": "The learned potential PET-MAD relaxed 112 starts, which were made by docking it at random sites. It then tried 64 changes to the lowest. Another learned potential relaxed 144 more starts. DFT relaxed 5 of the proposed structures.", "known_errors": ["Against 9 binding energies of H, O and small molecules on Ru, Rh and Ir, derived from measurements, the mean absolute error was 0.33 eV (29% of the mean size) in rev-vdW-DF2, 0.49 (43%) in r²SCAN+rVV10, 0.33 (29%) in optB88-vdW and 0.29 (25%) in RPBE. In rev-vdW-DF2, all of them were too strong. RPBE's error is mostly that of NH₃ and two alkanes, which it binds too weakly or not at all. In rev-vdW-DF2, 7 differences between them of over 0.2 eV (0.61 on average) were 25% off, and 100% had the right sign. So rev-vdW-DF2 missed our pass mark (0.2 eV and 25%, with differences under 50% off and 85% right in sign). Trends between faces are barely tested. No measured case had a halogen, a precursor or a large ligand, or was on Mo or a compound.", "In all 26 whole reactions that were checked against tabulated enthalpies (of metal halides, carbonyls and RuO₄), all four methods put the way from the gaseous precursor to the film too far uphill, by a mean 1.6 to 1.9 eV a molecule (47% to 57% of the mean size). Their spread doesn't show this error, and how it's shared among the steps is unknown.", "A random 75 early fragments were searched again, about three times as hard and from another seed. In rev-vdW-DF2 that found a state over 0.1 eV lower (3% of a mean formation energy) in 6 of them, by at most 0.8 eV. The larger ones among them had had about 50 to 65 starts on PET-MAD, where later ones have 112."], "adsorption_energy_eV": {"reaction": "MoOBr2(g) → MoOBr2*", "unpaired_electrons_in_the_gas": 2, "rev-vdW-DF2": -4.86, "r²SCAN+rVV10": -4.87, "optB88-vdW": -4.84, "RPBE": -2.97, "range": "1.90 eV, 43% of their mean size (0.03 eV without RPBE)", "signs": "agree"}, "formation_energy_eV": {"reaction": "Mo(solid) + 2 HBr(g) + H2O(g) → MoOBr2* + 2 H2(g)", "rev-vdW-DF2": -3.94, "r²SCAN+rVV10": -4.08, "optB88-vdW": -4.22, "RPBE": -2.56, "range": "1.66 eV, 45% of their mean size (0.28 eV without RPBE)", "signs": "agree"}, "desorption": {"about": "Whole, by detailed balance with an ideal gas, assuming that every collision sticks with no barrier, on 15 sites a nm². It may react sooner. The adsorbate's atoms vibrate harmonically on a rigid slab, with imaginary modes and those under 50 cm⁻¹ raised to that, which understates the entropy of what is loosely bound.", "°C": [200, 300, 400], "rev-vdW-DF2_zero_point_change_on_adsorbing_eV": 0.04, "free_energy_of_adsorption_at_10_Pa_eV": {"rev-vdW-DF2": [-3.29, -2.98, -2.67], "r²SCAN+rVV10": [-3.3, -2.98, -2.67], "optB88-vdW": [-3.27, -2.95, -2.64], "RPBE": [-1.4, -1.08, -0.77]}, "log10_rate_constant_per_s": {"rev-vdW-DF2": [-31.4, -22.5, -16.3], "r²SCAN+rVV10": [-31.5, -22.6, -16.4], "optB88-vdW": [-31.1, -22.3, -16.1], "RPBE": [-11.2, -5.9, -2.2], "range": [20.3, 16.7, 14.2], "range_without_RPBE": [0.4, 0.3, 0.3]}}, "in_rev-vdW-DF2": {"bonded": "Mo to 2 Mo and 2 Si; Br to 1 Mo (×2); O to 1 Mo and 1 Si", "bonds_to_the_slab_Å": {"Mo1–Si(s)": [2.28, 2.42], "Mo1–Mo(s)": [2.74, 3.07], "Br2–Mo(s)": [2.66], "Br3–Mo(s)": [2.74], "O4–Si(s)": [1.75], "O4–Mo(s)": [2.11]}, "own_bonds_Å": {"Mo1–Br2": 2.62, "Mo1–Br3": 2.82, "Mo1–O4": 2.05}, "bader_charge_e": -1.84, "bader_charges_e": {"Mo1": 0.5, "Br2": -0.51, "Br3": -0.51, "O4": -1.32}, "work_function_eV": {"clean": 4.45, "with_it": 4.83}, "d_band_centre_of_the_bonded_atoms_when_clean_eV": -0.11, "largest_move_of_a_slab_atom_Å": 0.46, "wavenumbers_cm-1": "55 68 89 96 123 140 182 197 256 399 469 518", "poses_and_their_eV_above_it_on_the_structures_mesh": [["Mo to 2 Mo and 2 Si; Br to 1 Mo (×2); O to 1 Mo and 1 Si", 0.0], ["Mo to 2 Mo and 2 Si; Br to 1 Mo (×2); O to 1 Mo", 0.05], ["Mo to 2 Mo and 2 Si; Br to 1 Mo (×2); O to 1 Mo", 0.08], ["Mo to 2 Mo and 2 Si; Br to 1 Mo (×2)", 0.46]], "structure_Å": "Mo1 0.00 0.00 1.70; Br2 -2.44 -0.08 2.65; Br3 0.33 -2.67 2.54; O4 2.00 -0.32 1.40; Si(s) -0.79 1.88 0.39; Si(s) -0.15 -1.09 -0.30; Mo(s) -2.53 -0.39 0.01; Mo(s) 1.73 1.20 -0.04; Mo(s) 0.86 -3.38 -0.05; Si(s) 2.62 -1.38 0.15"}, "run_times": ["a search for a fragment's poses with the learned potential PET-MAD (88 atoms): 759 s on 16 vCPUs (Intel Xeon).", "relaxations with a learned potential, and not DFT (88 atoms): 17 s on one shared H100.", "rev-vdW-DF2 relaxation of a slab, 6 runs (84 to 88 atoms): 23 to 297 s each on 16 vCPUs (AMD EPYC).", "rev-vdW-DF2 single point on a slab, with a search for lower electronic states, 4 runs (84 to 88 atoms): 35 to 527 s each on 16 vCPUs (AMD EPYC, Intel Xeon).", "r²SCAN+rVV10 single point on a slab, with a search for lower electronic states, 2 runs (84 to 88 atoms): 158 to 251 s each on 16 vCPUs (AMD EPYC, Intel Xeon).", "optB88-vdW single point on a slab, with a search for lower electronic states, 2 runs (84 to 88 atoms): 38 to 63 s each on 16 vCPUs (AMD EPYC, Intel Xeon).", "RPBE single point on a slab, with a search for lower electronic states, 2 runs (84 to 88 atoms): 101 to 139 s each on 16 vCPUs (Intel Xeon).", "rev-vdW-DF2 force constants of an adsorbate by finite differences in the DFT code (88 atoms): 360 s on 16 vCPUs (Intel Xeon)."]}